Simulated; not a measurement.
{"formula": "Pd4Cu2Al", "space_group": "P1", "property": "orbital make-up of the electronic states", "method": {"name": "r²SCAN, with Löwdin's projections of the states", "program": "our DFT code", "known_error": "In our tests on 61 crystals, our DFT code and VASP agreed within 0.05 eV on a centre and 1 point on a share nine times in ten, but another choice of orbitals often changes a share by 10 to 60% of itself, and typically moves a centre by 0.1 eV, or by 0.3 for an early metal's d and 0.7 for a metal's p."}, "notes": ["Our DFT code projects the states on free atoms' orbitals, made orthogonal by Löwdin's method, and our own script averages over energy, so counts and shares are approximate.", "A shell's centre is the mean energy of the middle 80% of its filled states, over all its element's atoms, and its marks are the means around their 10% and 90% points. Its count includes its share of the bonds, so a formally empty shell has one too.", "Energies are from the Fermi level, and states are counted down to −12 eV, or −17 for Al 3p. A shell may have gaps between its marks, so its centre is a mean and needn't be a level. Weight in a distant band can pull a mark far out, and the centre too.", "Densities of states are of both spins, and are converged to about 5%, except beside narrow peaks and in dips. Those at the Fermi level are averaged over about 0.1 eV, so beside a steep edge they take in its tail.", "The rest of the states lies in shells that aren't named, such as most elements' outer s, or in no orbital, as between the atoms. Most metals' empty p shells aren't projected on, so their neighbours' counts and shares take in part of that weight."], "values": {"filled_shells": {"Pd 4d": {"electrons_per_atom": 9.4, "centre_eV": -3.0, "lower_mark_eV": -5.0, "upper_mark_eV": -1.0}, "Cu 3d": {"electrons_per_atom": 9.8, "centre_eV": -2.52, "lower_mark_eV": -4.1, "upper_mark_eV": -1.3}, "Al 3p": {"electrons_per_atom": 2.1, "centre_eV": -4.06, "lower_mark_eV": -6.2, "upper_mark_eV": -1.0}}, "states_at_the_fermi_level_per_eV_per_atom": 0.32, "mean_states_per_eV_per_atom_in_ranges_from_the_fermi_level": {"−1.5 to 0 eV": 1.11, "−0.3 to 0 eV": 0.35, "0 to 0.3 eV": 0.33, "0 to 1.5 eV": 0.32}, "shares_at_the_fermi_level_percent": {"Pd 4d": 51, "Al 3p": 13, "Cu 3d": 9, "the rest": 26}, "states_at_the_fermi_level_per_eV_per_atom_of_its_element": {"Pd 4d": 0.28, "Cu 3d": 0.1, "Al 3p": 0.3}}, "structure": {"cell": {"a": 5.368, "b": 6.143, "c": 7.026, "alpha": 114.2, "beta": 102.26, "gamma": 103.2}, "sites": [["Pd", "1a", 0, 0, 0], ["Pd", "1a", 0.039, 0.5589, 0.6951], ["Pd", "1a", 0.1233, 0.1266, 0.4441], ["Pd", "1a", 0.2187, 0.7074, 0.1486], ["Pd", "1a", 0.4449, 0.4286, 0.2956], ["Pd", "1a", 0.503, 0.9995, 0.0086], ["Pd", "1a", 0.5506, 0.5705, 0.729], ["Pd", "1a", 0.76, 0.2624, 0.8366], ["Cu", "1a", 0.3386, 0.8376, 0.5676], ["Cu", "1a", 0.7209, 0.704, 0.1511], ["Cu", "1a", 0.8398, 0.8469, 0.5701], ["Cu", "1a", 0.9329, 0.4255, 0.2787], ["Al", "1a", 0.2763, 0.2851, 0.8696], ["Al", "1a", 0.6246, 0.1353, 0.4237]], "relaxed_in": "r²SCAN", "starting_structure": "a calculated one from the Alexandria database"}, "ground_state": {"method": "r²SCAN", "program": "our DFT code", "energy_above_hull_meV_per_atom": 85, "magnetic_order": "none"}, "notes_on_the_results": {"notes": ["Within 1.5 eV of the Fermi level the density of states, per eV and atom and averaged over about 0.1 eV, is highest (1.91) at the lower end of that range. Within 1.5 eV of the Fermi level it is lowest (0.29) at the upper end of that range."]}, "run_times": {"this_property": ["Our DFT code, r²SCAN single point with density of states (14 atoms, 294 k-points, 2,002-point k-mesh for the density of states): 6.9 min on 16 vCPUs (Intel Xeon)."]}}